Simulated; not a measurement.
{"formula": "Y3ONS2", "space_group": "C2/m", "property": "point defect", "of": {"defect": "Mn on Y's site", "site": ["Y", "4i", 0.3895, 0, 0.0555]}, "method": {"name": "r²SCAN supercell at one k-point, searched from several starting structures in PBEsol, relaxed in VASP, given its energies by single points in our DFT code, corrected for its size, and set against HSE06's band edges", "program": "VASP 6.6.1 for the supercells' structures, with our DFT code for their energies, our DFT code for the band edges and the permittivity, our DFT code for the search for higher spins, and pydefect 0.10.1 for the correction", "known_error": "Twenty-nine levels of Ti to Cu, nearly all in tetrahedral semiconductors, were 0.2 eV from measured ones on average, but both in gaps of over 3.5 eV were 0.8 too high; formation energies were 0.5 eV off for Schottky and Frenkel pairs, nearly all in halides, and a like calculation of neutral oxygen vacancies was 0.8 eV off. All those tests but the oxygen vacancies' had VASP's energies for the supercells, and not our DFT code's. For those energies the cells weren't relaxed again in our DFT code, which would usually change the energies only slightly. A capture's relaxation and emission peak are more sensitive to that."}, "notes": ["N₂ and O₂ are taken as no richer than at 1000 K and 1 bar, and all else is at 0 K.", "The remaining notes are on the crystal's structure and ground state.", "The gap in r²SCAN is typically 20 to 30% too narrow, by our tests."], "caution": "Some of these results are doubtful; see the notes after them.", "values": {"host_band_gap_eV": 3.24, "stable_charges": null, "transition_levels": [{"charges": "+3/+2", "above_valence_band_eV": null, "below_conduction_band_eV": null}, {"charges": "+2/+1", "above_valence_band_eV": 0.88, "below_conduction_band_eV": 2.36}, {"charges": "+1/0", "above_valence_band_eV": 1.1, "below_conduction_band_eV": 2.13}, {"charges": "0/-1", "above_valence_band_eV": 1.83, "below_conduction_band_eV": 1.41}], "formation_energy_with_fermi_level_at_valence_band_top_eV": {"+3": 0.3, "+2": 0.35, "+1": 1.23, "0": 2.33, "-1": 4.16}, "formation_energy_with_fermi_level_in_mid_gap_eV": 2.33, "growth_for_these_energies": {"favours_the_defect": "most", "chemical_potentials_from_elements_at_0_K_eV": {"Mn": -0.29, "Y": -3.03}, "in_equilibrium_with": ["the phases into which the crystal would decompose, in its place", "N₂ gas at 1000 K and 1 bar", "solid Y₄N₂S₃ from the Materials Project", "solid Mn₃N₂ from the Materials Project", "solid Y₂S₃ (structure by analogy)"]}, "unpaired_electrons": {"+3": 1, "+2": 2, "+1": 3, "0": 4, "-1": 5}, "capture_of_a_carrier": {"charge_before": -1, "captures": "hole", "zero_phonon_line_eV": 1.83, "relaxation_energy_eV": null, "mean_phonon_energy_meV": null, "huang_rhys_factor": null, "classical_barrier_to_nonradiative_capture_eV": null, "emission_peak_if_radiative_eV": null, "emission_width_at_300_K_eV": null}}, "structure": {"cell": {"a": 15.134, "b": 3.825, "c": 9.522, "beta": 99.54}, "sites": [["Y", "4i", 0.0524, 0, 0.2625], ["Y", "4i", 0.1967, 0, 0.672], ["Y", "4i", 0.3895, 0, 0.0555], ["O", "4i", 0.4599, 0, 0.8613], ["N", "4i", 0.0951, 0, 0.8055], ["S", "4i", 0.2152, 0, 0.1519], ["S", "4i", 0.3648, 0, 0.5302]], "relaxed_in": "r²SCAN", "starting_structure": "a calculated one, made by putting other elements into a structure from the Materials Project or the Crystallography Open Database and relaxing it with the learned potential PET-OMat"}, "ground_state": {"method": "r²SCAN", "program": "our DFT code", "energy_above_hull_meV_per_atom": 7, "magnetic_order": "none"}, "notes_on_the_results": {"notes": ["Charges from +4 to −2 were calculated, in a supercell of 56 atoms whose images lie 9.5 Å apart. There, at one mean-value k-point, away from Γ, VASP relaxed 44 defect structures with PBEsol, and then, with r²SCAN, the best at each charge that the defect held. A relaxation stops, often at its first step in the second functional, once it is predicted to gain under 4 meV more in the first or 8 meV in the second, and that gain is counted. One that runs out of steps may have up to 50 meV left. The size correction (after Kumagai and Oba) uses a static permittivity of 12.4 to 14.9 by axis. Of three sites it is on the one that is lowest in PBEsol at a charge of +4. Its other charges were started only there, and on another site its levels may differ.", "Aligned by the mean electrostatic potential, HSE06's valence-band top lies 0.49 eV below r²SCAN's, and its conduction-band bottom 0.16 eV above r²SCAN's, whose gap is 2.59 eV with the supercell's settings. Unless it is said below, a deep level stays put while those edges move, so its depth changes by that edge's shift.", "The formation energies and levels are from single points in our DFT code with r²SCAN, at the same k-point, on the structures that VASP relaxed: the perfect cell's and the defect's at charges of +4, +3, +2, +1, 0 and −1. The elements' energies are our DFT code's too, as the chemical potentials are. The structures, the spins, the orbitals that decide which states count and the relaxation that follows a capture are VASP's. So are r²SCAN's own gap and band edges above. Any other structure's energy is VASP's, plus the two codes' difference at the nearest of those charges.", "At a charge of +3, with one unpaired electron and 77% of the atoms' spin on one Mn, it has 2 N at 1.67 Å and 2 O at 1.79 to 1.84 Å, where Y had 2 O at 2.28 Å, 2 N at 2.32 Å and 3 S at 2.93 to 3.01 Å (of which 3 S are now 3.60 Å away), and lies 0.7 Å off the site. At a charge of +2, with two unpaired electrons and 92% of the atoms' spin on one Mn, it has 2 N at 1.75 Å and 2 O at 1.81 to 1.87 Å, where Y had 2 O at 2.28 Å, 2 N at 2.32 Å and 3 S at 2.93 to 3.01 Å (of which 3 S are now 3.53 to 3.57 Å away), and lies 0.7 Å off the site. At a charge of +1, with three unpaired electrons and 92% of the atoms' spin on one Mn, it has 2 N at 1.82 Å and 2 O at 1.85 to 2.28 Å, where Y had 2 O at 2.28 Å, 2 N at 2.32 Å and 3 S at 2.93 to 3.01 Å (of which 3 S are now 3.32 to 3.51 Å away), and lies 0.6 Å off the site. At a charge of 0, with four unpaired electrons and 94% of the atoms' spin on one Mn, it has 1 O at 1.95 Å, 2 N at 1.96 Å and 1 S at 2.65 Å, where Y had 2 O at 2.28 Å, 2 N at 2.32 Å and 3 S at 2.93 to 3.01 Å (of which 1 O is now 2.91 Å away and 2 S are now 3.57 Å away), and lies 0.7 Å off the site. At a charge of −1, with five unpaired electrons and 94% of the atoms' spin on one Mn, it has 2 O at 2.16 to 2.30 Å, 2 N at 2.16 Å and 1 S at 3.12 Å, where Y had 2 O at 2.28 Å, 2 N at 2.32 Å and 3 S at 2.93 to 3.01 Å (of which 2 S are now 3.30 Å away), and lies 0.3 Å off the site.", "These energies put the crystal 7 meV per atom above its competing phases of other formulas, which is within the functional's error, so it is taken as level with them, which narrows the chemical potentials' range or fixes them.", "Where a closed shell's last filled and first empty orbitals lay close in energy and were at least partly localised, our DFT code relaxed it in r²SCAN both without spin and as a triplet. For the charge of +4, where they lay 0.32 eV apart, the triplet lies 0.17 eV higher than the closed shell once the spread carriers have moved with the band edges (0.31 eV lower before). So the spin at +4 is unsure in r²SCAN. No state with opposed spins and no net moment was sought.", "For the charge of +4 the higher spin is passed over only for how its spread carriers are counted. With the true, wider gap the defect might hold them otherwise than in r²SCAN, and that spin might then be the lower. So the energy at a charge of +4 turns on that, and isn't settled.", "At a charge of −1 the defect can capture a hole from the valence-band top, which frees 1.83 eV. The energy that the atoms then give to phonons is uncertain, since before they move the captured carrier may lie partly in a band, so it isn't given, and nor is what follows from it. Any error in HSE06's gap passes into these energies. Transitions within Mn's own d or f shells weren't calculated.", "At a charge of +4 at least one starting structure didn't settle, or rearranged the whole cell, and is left out. Where Mn has a partly filled d or f shell, its levels are less sure, since r²SCAN misplaces such a shell.", "This method gives each carrier all of its band edge's move from r²SCAN to HSE06, or none of it, though a carrier may really take a part. Carriers that several atoms near the defect share are given none, which may leave the calculated state too low at a charge of +4 and +3. So the energy at a charge of +4 turns on that, and isn't settled. That leaves the list of stable charges and the level (+3/+2) unsettled.", "These numbers aren't settled, and are only for information. The charges that came out stable are +3, +2, +1, 0 and −1. With the Fermi level at the valence-band top, the formation energy came out at 0.80 eV at a charge of +4. Counted from the valence-band top, the runs put the level (+3/+2) at 0.05 eV.", "The charge +1 is stable by only 0.11 eV, which is within this method's error, so it may not be stable at all. Only the nearest neighbours are listed, so longer bonds may be left out. HSE06 often makes so wide a gap too narrow, by a few tenths of an eV or, in the widest, by over 2 eV, so levels may lie further from one edge or both than is given, and one just inside the true gap may be missed. The edges' error also passes into the formation energies of charged states, and of those with a shallow or localised carrier."]}, "run_times": {"this_property": ["Our DFT code, r²SCAN single point (14 atoms, 36 k-points): 8 s on 4 vCPUs (AMD EPYC).", "Our DFT code, HSE06 single point with band energies (14 atoms, 36 k-points, bands at 3 k-points): 80 s on 16 vCPUs (AMD EPYC).", "Our DFT code, r²SCAN single point with band energies (14 atoms, 81 k-points, bands at 4 k-points): 13 s on 4 vCPUs (AMD EPYC).", "Our DFT code, r²SCAN DFPT Γ-point phonons, permittivity and Born charges with their ground state (14 atoms, 60 k-points, further k-points of its own for the field's response): 60 s on 16 vCPUs (AMD EPYC).", "pydefect, finite-size charge corrections, 43 runs: 1 to 4 s each on 4 vCPUs, summing to 1.8 min.", "Our DFT code, r²SCAN relaxation of a supercell's atoms, to compare its spins, 2 runs (56 atoms, 1 k-point): 2.0 min (3 steps) and 20 min (spin-polarised, 12 steps) on 4 vCPUs (Intel Xeon).", "Our DFT code, r²SCAN single point, 7 runs (56 atoms, 1 k-point): from 45 s to 95 s (spin-polarised, charged cell) on 4 vCPUs (Intel Xeon), summing to 8.9 min.", "Its runs, timed or not, include those on the perfect crystal, and any on an element, but not those behind its hull of competing phases."]}}